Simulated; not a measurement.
{"formula": "Cu2HgSnS4", "space_group": "I-42m", "property": "point defect", "of": {"defect": "interstitial H"}, "method": {"name": "r²SCAN supercell at one k-point, searched from several starting structures in PBEsol, corrected for its size, and set against HSE06's band edges", "program": "VASP 6.6.1, with our DFT code for the band edges and the permittivity, and pydefect 0.10.1 for the correction", "known_error": "Hydrogen's levels were 0.07 eV from measured ones on average in eight semiconductors; formation energies were 0.5 eV off for Schottky and Frenkel pairs, nearly all in halides, and a like calculation of neutral oxygen vacancies was 0.8 eV off; those tests had no host whose gap r²SCAN closes."}, "notes": ["Charges from +1 to −1 were calculated, in a supercell of 48 atoms whose images lie 10.4 Å apart. There, at one mean-value k-point, away from Γ, VASP relaxed eleven defect structures with PBEsol, and then, with r²SCAN, the best at each charge that the defect held. A relaxation stops, often at its first step in the second functional, once it is predicted to gain under 4 meV more in the first or 8 meV in the second, and that gain is counted. One that runs out of steps may have up to 50 meV left. The size correction (after Kumagai and Oba) uses a static permittivity of 18.3 to 18.4 by axis, from our DFT code's perturbation theory with r²SCAN. That functional gives this crystal next to no gap, so the permittivity is a rough one, from a coarse k-mesh that avoids the points of high symmetry.", "H₂ is taken as no richer than at 1000 K and 1 bar, and all else is at 0 K. Steam and hydrogen's other gaseous compounds are counted only as solids at 0 K, so in a crystal that hydrogen reduces easily the true formation energy is higher.", "The remaining notes are on the crystal's structure and ground state.", "r²SCAN puts Cu's and Ag's filled d levels too high, so such a compound's gap is typically 0.6 to 1.1 eV too narrow, and can close."], "caution": "Some of these results are doubtful; see the notes after them.", "structure": {"cell": {"a": 5.587, "c": 10.934}, "sites": [["Cu", "4d", 0, 0.5, 0.25], ["Hg", "2a", 0, 0, 0], ["Sn", "2b", 0, 0, 0.5], ["S", "8i", 0.2399, 0.2399, 0.3588]], "relaxed_in": "r²SCAN", "starting_structure": "a calculated one from the Materials Project"}, "values": {"host_band_gap_eV": 0.69, "stable_charges": [1, 0], "transition_levels": [{"charges": "+1/0", "above_valence_band_eV": 0.69, "below_conduction_band_eV": 0.0, "kind": "shallow donor"}], "formation_energy_with_fermi_level_at_valence_band_top_eV": {"+1": 0.8, "0": 1.49, "-1": 2.85}, "formation_energy_with_fermi_level_in_mid_gap_eV": 1.15, "growth_for_these_energies": {"favours_the_defect": "most", "chemical_potentials_from_elements_at_0_K_eV": {"H": -0.71}, "in_equilibrium_with": ["H₂ gas at 1000 K and 1 bar"]}}, "ground_state": {"method": "r²SCAN", "program": "our DFT code", "energy_above_hull_meV_per_atom": 6, "magnetic_order": "none"}, "notes_on_the_results": {"notes": ["Aligned by the mean electrostatic potential, HSE06's valence-band top lies 0.58 eV below r²SCAN's, and its conduction-band bottom 0.11 eV above r²SCAN's, whose gap is 0.00 eV with the supercell's settings. Since its bands meet or nearly do, r²SCAN's edges needn't be the same states as HSE06's, so whatever rests on them is rough. Spin–orbit coupling is left out, and may narrow that gap by up to a few tenths of an eV. Unless it is said below, a deep level stays put while those edges move, so its depth changes by that edge's shift.", "The level (+1/0) is shallow: no deeper state of its electron was found by a search that began in PBEsol, and a hydrogen-like model with a calculated band mass of 0.088 free-electron masses binds it by under 0.01 eV. No negative state was found to be stable in the gap (though the crossing (+1/−1) lies only 0.33 eV inside the conduction band).", "At a charge of +1, it has 1 S at 1.39 Å.", "At a charge of −1 it or the atoms near it can rearrange, but the best such structure that was found misses being stable by 0.67 eV where it comes nearest: it has 1 Sn at 1.79 Å.", "Only its likeliest places were calculated, so a lower one may have been missed. With so narrow a gap in r²SCAN the bands are far from parabolic, so the band mass is rough, and so is a shallow level's depth. Only the nearest neighbours are listed, so longer bonds may be left out."]}, "run_times": {"this_property": ["Our DFT code, r²SCAN single point (8 atoms, 75 k-points): 6 s on 4 vCPUs (AMD EPYC).", "Our DFT code, HSE06 single point with band energies, 2 runs (8 atoms, 5×5×5 k-mesh): 45 s (bands at 1 k-point) and 64 s (bands at 3 k-points) on 16 vCPUs (AMD EPYC).", "Our DFT code, HSE06 single point (8 atoms, 5×5×5 k-mesh): 38 s on 16 vCPUs (AMD EPYC).", "Our DFT code, r²SCAN single point with band energies (8 atoms, 147 k-points, bands at 4 k-points): 13 s on 4 vCPUs (Intel Xeon).", "Our DFT code, r²SCAN DFPT permittivity and Born charges with their ground state (8 atoms, 75 k-points): 9.5 min on 4 vCPUs (AMD EPYC).", "Our DFT code, r²SCAN DFPT Γ-point phonons with their ground state (8 atoms, 75 k-points): 7.8 min on 16 vCPUs (AMD EPYC).", "pydefect, finite-size charge corrections, 11 runs: 2 to 3 s each on 4 vCPUs (AMD EPYC), summing to 25 s.", "Its runs, timed or not, include those on the perfect crystal, and any on an element, but not those behind its hull of competing phases."]}}